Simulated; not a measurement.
{"formula": "Ba5GeSb2", "space_group": "Pnma", "property": "spin–orbit splittings at the band edges", "method": {"name": "r²SCAN with spin–orbit coupling", "program": "dft", "known_error": "In our tests on 11 semiconductors with no atom heavier than tellurium, r²SCAN's split-off energies were typically 5% under the measured ones (in Carrier and Wei, arXiv:cond-mat/0403409), while its gaps are usually too narrow, and its spin splittings have had only one test against measurement (Sakano et al., arXiv:1205.3005)."}, "notes": ["The bands, and so the gap, were made self-consistent with spin–orbit coupling, with no atom moved.", "The crystal has an inversion, which with time reversal keeps every level twofold, so no band's spins are split.", "Coordinates of k are in the reciprocal axes of the conventional cell.", "The remaining notes are on the crystal's structure and ground state.", "Without spin–orbit coupling, a narrow gap in r²SCAN+rVV10 of a compound of Sb, Te, Hg or Tl can be too wide as well as too narrow."], "values": {"r²SCAN_gap_without_the_coupling_eV": 0.74, "r²SCAN_gap_with_the_coupling_eV": 0.73, "valence_top_at": "near k = (0, 0, 0.25)", "conduction_bottom_at": "Γ", "valence_spin_splitting_meV": 0, "valence_spin_splitting_coefficient_α_eV_Å": 0, "conduction_spin_splitting_meV": 0, "conduction_spin_splitting_coefficient_α_eV_Å": 0}, "structure": {"cell": {"a": 14.012, "b": 10.415, "c": 8.897}, "sites": [["Ba", "4c", 0.0003, 0.25, 0.0561], ["Ba", "4c", 0.2165, 0.25, 0.3283], ["Ba", "4c", 0.2988, 0.25, 0.8497], ["Ba", "8d", 0.0759, 0.0264, 0.6827], ["Ge", "4c", 0.4885, 0.25, 0.0594], ["Sb", "8d", 0.1686, 0.5058, 0.0618]], "relaxed_in": "r²SCAN+rVV10", "starting_structure": "a guess, made by putting other elements into another crystal's structure, and relaxing or resizing it with learned potentials"}, "ground_state": {"method": "r²SCAN+rVV10", "program": "dft", "energy_above_hull_meV_per_atom": 0, "magnetic_order": "none"}, "notes_on_the_results": {"notes": ["Without the coupling, neither edge is a threefold level that lies clear of the other bands, so no split-off energy is given."]}, "run_times": {"this_property": ["r²SCAN single point (32 atoms, 8 k-points): 31 s on 4 vCPUs (AMD EPYC).", "r²SCAN single point (32 atoms, 36 k-points): 20 s on 16 vCPUs (AMD EPYC).", "r²SCAN single point with band energies, 3 runs (32 atoms, 24 k-points): from 17 s (bands at 7 k-points) to 58 s (bands at 55 k-points) on 16 vCPUs (AMD EPYC), summing to 1.7 min.", "r²SCAN+SOC single point with band energies (32 atoms, 18 k-points, with a search for the band edges over many further k-points): 99 s on 16 vCPUs (AMD EPYC).", "Together these used 61 vCPU-minutes."]}}